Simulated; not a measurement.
{"formula": "Sr3Al4Si2", "space_group": "C2/m", "property": "electric field gradients and quadrupole couplings", "method": {"name": "r²SCAN", "program": "dft", "known_error": "In our tests on 74 crystals, 83 quadrupole couplings of various elements lay typically 10% from the measured ones, and within 25% four times in five, though small ones can be far off."}, "notes": ["The gradients are for atoms at rest. Vzz is the tensor's principal value of largest size. A coupling is the size of eQVzz/h, for the isotope's tabulated quadrupole moment Q (Stone, IAEA, INDC(NDS)-0833, 2021). A site's number counts its element's sites in the structure's order."], "caution": "Some of these results are doubtful; see the notes after them.", "values": {"sites": {"Sr1": {"Vzz_1e21_V_per_m2": -2.46, "asymmetry": 0.25, "isotope": "87Sr", "quadrupole_coupling_size_MHz": 18.1, "highest_NQR_line_MHz": 3.01}, "Sr2": {"Vzz_1e21_V_per_m2": 1.54, "asymmetry": 0.72, "isotope": "87Sr", "quadrupole_coupling_size_MHz": 11.4, "highest_NQR_line_MHz": 1.81}, "Al1": {"Vzz_1e21_V_per_m2": -1.02, "asymmetry": 0.97, "Vzz_axis": "towards a neighbouring Al", "isotope": "27Al", "quadrupole_coupling_size_MHz": 3.61, "highest_NQR_line_MHz": 0.959}, "Al2": {"Vzz_1e21_V_per_m2": 1.89, "asymmetry": 0.89, "Vzz_axis": "at 86° to its shortest bond (to Si)", "isotope": "27Al", "quadrupole_coupling_size_MHz": 6.68, "highest_NQR_line_MHz": 1.8}, "Si": {"Vzz_1e21_V_per_m2": -0.39, "asymmetry": 0.0}}}, "structure": {"cell": {"a": 12.201, "b": 4.332, "c": 8.911, "beta": 95.47}, "sites": [["Sr", "2a", 0, 0, 0], ["Sr", "4i", 0.3315, 0, 0.3354], ["Al", "4i", 0.0527, 0, 0.3832], ["Al", "4i", 0.2739, 0, 0.9385], ["Si", "4i", 0.3865, 0, 0.7211]], "relaxed_in": "r²SCAN", "starting_structure": "a calculated one from the Alexandria database"}, "ground_state": {"method": "r²SCAN", "program": "dft", "energy_above_hull_meV_per_atom": 8, "magnetic_order": "none"}, "notes_on_the_results": {"notes": ["By Löwdin's projections, Al1's p orbital along the axis of Vzz holds 0.76 electrons, and the two across it 0.76 each on average; Al2's p orbital along the axis of Vzz holds 0.82 electrons, and the two across it 0.77 each on average. These counts move charge from anions to cations, so they compare only between sites with like neighbours, and to about 0.03 electron. In our tests an imbalance of under 0.2 electron followed the gradient poorly.", "At Sr1, Sr2 and Si, a coarser mesh of k-points may change the gradient by up to a quarter, or by 0.04 × 10²¹ V/m² where it is small.", "Where the asymmetry is near 1, Vzz's sign and axis say little."]}, "run_times": {"this_property": ["r²SCAN single point with electric field gradients, 2 runs (9 atoms): 10 s (800 k-points) and 22 s (1,920 k-points) on 16 vCPUs (AMD EPYC).", "r²SCAN single point (9 atoms, 384 k-points): 8 s on 16 vCPUs (AMD EPYC).", "Together these used 11 vCPU-minutes."]}}